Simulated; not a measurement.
{"formula": "Ca3VN3", "space_group": "Cmcm", "property": "point defect", "of": {"defect": "P on N's site", "site": ["N", "8g", 0.1928, 0.6241, 0.25]}, "method": {"name": "HSE06 supercell at one k-point, with the atoms held where r²SCAN left them after a search in PBEsol, and corrected for its size", "program": "VASP 6.6.1, with our DFT code for the band gap and the permittivities, and pydefect 0.10.1 for the correction", "known_error": "This sort of defect wasn't checked systematically, but donors' levels deeper than 0.1 eV were 0.3 eV from measured ones on average, and anion vacancies' 0.5 eV."}, "notes": ["An electron that might trap itself beside it wasn't sought. Only the nearest neighbours are listed, so longer bonds may be left out."], "caution": "Some of these results are doubtful; see the notes after them.", "values": {"host_band_gap_eV": 1.88, "stable_charges": [1, 0, -1], "transition_levels": [{"charges": "+1/0", "above_valence_band_eV": 0.22, "below_conduction_band_eV": 1.67}, {"charges": "0/-1", "above_valence_band_eV": 1.86, "below_conduction_band_eV": 0.03}]}, "structure": {"cell": {"a": 8.49, "b": 10.329, "c": 5.053}, "sites": [["Ca", "4c", 0, 0.1083, 0.25], ["Ca", "8g", 0.2138, 0.3848, 0.25], ["V", "4c", 0, 0.6973, 0.25], ["N", "4c", 0, 0.8728, 0.25], ["N", "8g", 0.1928, 0.6241, 0.25]], "relaxed_in": "r²SCAN", "starting_structure": "a measured one from the Crystallography Open Database"}, "ground_state": {"method": "r²SCAN", "program": "our DFT code", "energy_above_hull_meV_per_atom": 0, "magnetic_order": "none"}, "notes_on_the_results": {"notes": ["Charges from +2 to −2 were calculated, in a supercell of 56 atoms whose images lie 9.9 Å apart. There, at one mean-value k-point, away from Γ, VASP relaxed 15 defect structures with PBEsol, and then, with r²SCAN, the best at each charge that the defect held. A relaxation stops, often at its first step in the second functional, once it is predicted to gain under 4 meV more in the first or 8 meV in the second, and that gain is counted. One that runs out of steps may have up to 50 meV left. The size correction (after Kumagai and Oba) uses a static permittivity of 14 to 20 by axis. Of two sites it is on the one that is lowest at a charge of 0, by 0.86 eV in PBEsol. Its other charges were started only there, and on another site its levels may differ.", "VASP then ran HSE06 on four of the defect's structures and on the perfect cell, with the atoms held. Those are the states that were stable in r²SCAN or might become so, and the hybrid hasn't tested any other charge. The valence-band top is the perfect cell's highest level, moved by r²SCAN's step from its k-point to the true top, and the gap of 1.9 eV is HSE06's by our DFT code.", "As the Fermi level rises through the gap, the defect's charge goes from +1 to 0, then −1. (+1/0) lies 0.22 eV above the valence-band top and 1.67 eV below the conduction-band bottom. (0/−1) lies 1.86 eV above the valence-band top and 0.03 eV below the conduction-band bottom.", "Counting from the valence-band top, the study from r²SCAN's energies, in the same gap, has (+1/0) at 0.22 eV; (0/−1) at 1.71 eV.", "At a charge of 0, it has 1 V at 2.16 Å, where N had 1 V at 1.80 Å. At a charge of −1, with one unpaired electron and 76% of the atoms' spin on one V, it has 1 V at 2.22 Å and 4 Ca at 2.64 to 2.68 Å, where N had 1 V at 1.80 Å and 4 Ca at 2.48 to 2.61 Å. At a charge of +1, with one unpaired electron and 65% of the atoms' spin on one V, it has 1 V at 2.17 Å, where N had 1 V at 1.80 Å.", "The level (0/−1) lies so near the conduction-band bottom that the charge −1 may not be stable.", "The remaining notes are on the crystal's structure and ground state.", "At its size, the gap in r²SCAN is typically 20 to 40% too narrow, by our tests, and can be under half the real one."]}, "run_times": {"this_property": ["Our DFT code, r²SCAN single point (14 atoms, 48 k-points): 7 s on 4 vCPUs (AMD EPYC).", "Our DFT code, HSE06 single point with band energies (14 atoms, 64 k-points, bands at 2 k-points): 77 s on 16 vCPUs (AMD EPYC).", "Our DFT code, r²SCAN single point with band energies (14 atoms, 90 k-points, bands at 4 k-points): 14 s on 4 vCPUs (AMD EPYC).", "Our DFT code, r²SCAN DFPT Γ-point phonons, permittivity and Born charges with their ground state (14 atoms, 90 k-points, 432-point k-mesh for the density and further k-points of its own for the field's response): 1.8 min on 16 vCPUs (AMD EPYC).", "pydefect, finite-size charge corrections, 23 runs: 2 to 3 s each on 4 vCPUs, summing to 50 s.", "Its runs, timed or not, include those on the perfect crystal, and the semilocal search for the defect's structures."]}}